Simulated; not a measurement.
{"formula": "Mg3Cd", "space_group": "P6_3/mmc", "property": "sound speeds, the Debye temperature, and rough estimates of the thermal conductivity", "method": {"name": "Christoffel's equation for sound, starting from the crystal as relaxed in r²SCAN+D3", "program": "dft", "run_in": "r²SCAN+D3", "by_quantity": ["Debye temperature, longitudinal speed of sound, transverse speed of sound: r²SCAN+D3, from the elastic constants"], "in_general": "The elastic constants, from strained cells in the ground state's own method, give the speeds and the Debye temperature. Cahill's model gives the conductivity of a glass, and Slack's formula a rough one for the crystal, with no scattering calculated and the anharmonicity guessed from Poisson's ratio. In our test on 51 measured crystals, with r²SCAN's elastic constants, Slack's was typically off by a factor of 2.6, either way. The ground state's own program gives the stresses. Our own scripts fit the elastic constants to them, and apply the published formulas."}, "structure": {"cell": {"a": 6.234, "c": 4.939}, "sites": [["Mg", "6h", 0.8315, 0.663, 0.25], ["Cd", "2c", "1/3", "2/3", 0.25]], "relaxed_in": "r²SCAN+D3", "starting_structure": "a calculated one from the Materials Project"}, "values": {"longitudinal_sound_speed_of_a_polycrystal_in_km/s": 4.82, "shear_sound_speed_of_a_polycrystal_in_km/s": 2.76, "Debye_mean_of_the_sound_speeds_in_km/s": 3.06, "highest_sound_speed_in_any_direction_in_km/s": 5.03, "lowest_sound_speed_in_any_direction_in_km/s": 2.48, "acoustic_impedance_of_a_polycrystal_in_MRayl": 17.9, "Debye_temperature_from_the_elastic_constants_in_K": 331, "least_lattice_thermal_conductivity_at_300_K_by_Cahill's_model_in_W/(m_K)": 0.7, "lattice_thermal_conductivity_at_300_K_by_Slack's_formula_in_W/(m_K)": null}, "notes_on_the_results": {"notes": ["Sound, from the elastic constants by the DFT code's r²SCAN+D3: in a polycrystal 4.82 km/s lengthwise and 2.76 in shear, from a bulk modulus of 48.5 GPa, a shear modulus of 28.2 GPa and a density of 3.70 g/cm³. Its acoustic impedance is 17.9 MRayl.", "The three waves' speeds in km/s are 4.66, 2.99 and 2.48 along a; 5.03, 2.99 and 2.99 along c. Over all directions they range from 2.48 to 5.03.", "Debye temperature: 331 K, from a mean speed of 3.06 km/s, which is over the single crystal's directions and weights the slowest waves most.", "Cahill's model gives 0.70 W/(m K) at 300 K for the conductivity that its lattice would have as a glass, which is roughly the least that it could have.", "In r²SCAN+D3 it is a metal, whose electrons carry and scatter heat, so Slack's estimate is left out."]}, "run_times": {"this_calculation": ["r²SCAN+D3 relaxation in a fixed cell for the elastic constants, 4 runs (8 atoms, 1,694 k-points): from 9 s (1 step) to 95 s (4 steps) on 16 vCPUs, summing to 3.3 min."]}}